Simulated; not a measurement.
{"formula": "Cu2BeSiS4", "space_group": "I-42m", "property": "effective masses", "method": {"name": "r²SCAN without spin–orbit coupling or phonons, as the bare bands' conductivity masses, averaged over each edge's carriers at 300 K", "program": "The DFT code and BoltzTraP2 26.3.1", "known_error": "In our tests against HSE06 with spin–orbit coupling, r²SCAN's mean masses were 8% off for the electrons of 12 semiconductors and 13% off for the holes of nine, which were mostly too light."}, "notes": ["A carrier's mass is the harmonic mean over directions.", "The distance to the next band is the least at one k-point, among the states within 0.1 eV of the edge.", "Spin–orbit coupling splits a degenerate valence top, and can make the holes' density-of-states mass lighter.", "Coordinates of k are in the reciprocal axes of the conventional cell.", "The remaining notes are on the crystal's structure and ground state.", "r²SCAN puts Cu's and Ag's filled d levels too high, so such a compound's gap is typically 0.6 to 1.1 eV too narrow, and can close."], "caution": "The crystal's structure or ground state is in some doubt; see the notes after the results.", "structure": {"cell": {"a": 5.006, "c": 10.598}, "sites": [["Cu", "4d", 0, 0.5, 0.25], ["Be", "2a", 0, 0, 0], ["Si", "2b", 0, 0, 0.5], ["S", "8i", 0.2493, 0.2493, 0.1158]], "relaxed_in": "r²SCAN", "starting_structure": "a calculated one, made by putting other elements into a structure from the Materials Project or the Crystallography Open Database and relaxing it with the learned potential PET-OMat"}, "values": {"electron_mass_mₑ": 0.56, "electron_masses_by_direction_mₑ": {"in the ab plane": 0.41, "along c": 2.3}, "electron_density_of_states_mass_mₑ": 0.92, "effective_density_of_conduction_states_at_300_K_per_cm3": 2.2e+19, "conduction_bottom_at": "zone-boundary point k = (0, 0, 1)", "distance_to_the_next_conduction_band_eV": 0.07, "hole_mass_mₑ": 0.9, "hole_masses_by_direction_mₑ": {"in the ab plane": 0.99, "along c": 0.76}, "hole_density_of_states_mass_mₑ": 1.8, "effective_density_of_valence_states_at_300_K_per_cm3": 5.9e+19, "valence_top_at": "Γ", "distance_to_the_next_valence_band_eV": 0.0}, "ground_state": {"method": "r²SCAN", "program": "dft", "energy_above_hull_meV_per_atom": 35, "magnetic_order": "none"}, "notes_on_the_results": {"notes": ["Two bands meet at the valence top.", "The remaining notes are on the crystal's structure and ground state.", "The crystal lies 35 meV per atom above another structure of this formula, one from our own calculations in space group I-4."]}, "run_times": {"this_property": ["r²SCAN single point with band energies, 2 runs (8 atoms, 75 k-points): 10 s (bands at 48 k-points) and 18 s (bands at 144 k-points) on 4 vCPUs.", "r²SCAN single point with band energies, 4 runs (8 atoms, 75 k-points): from 6 s to 11 s (both of those: bands at 320 k-points) on 16 vCPUs (AMD EPYC), summing to 34 s.", "BoltzTraP2, band interpolation and Boltzmann transport (8 atoms, 6 bands, 655 irreducible k-points): 31 s on 4 vCPUs (AMD EPYC).", "Together these used 13 vCPU-minutes."]}}